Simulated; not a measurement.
{"formula": "La2CuPtO6", "space_group": "P2_1/m", "property": "band gap and magnetic moments under pressure", "method": {"name": "r²SCAN, from cells of slightly less and more volume with the shape and atoms relaxed, at 0 K", "program": "dft", "known_error": "In our tests of r²SCAN on nine mostly stiff crystals without moments, the gap's dE/d ln V was on average 1.0 eV from the measured one and its dE/dP 7 meV per GPa, though a soft crystal's error per GPa can be many times that, and those tests say nothing of a magnet's slopes."}, "notes": ["The slopes leave out spin–orbit coupling, which can change them.", "The remaining notes are on the crystal's structure and ground state.", "r²SCAN can choose the wrong magnetic order, or give one to a crystal that really has none."], "caution": "Some of these results are doubtful; see the notes after them.", "structure": {"cell": {"a": 7.653, "b": 7.641, "c": 8.598, "beta": 90.91}, "sites": [["La", "2e", 0.2149, 0.25, 0.2472], ["La", "2e", 0.2297, 0.25, 0.8007], ["La", "2e", 0.7225, 0.25, 0.7863], ["La", "2e", 0.7247, 0.25, 0.2313], ["Cu", "2a", 0, 0, 0], ["Cu", "2b", 0.5, 0, 0], ["Pt", "2c", 0, 0, 0.5], ["Pt", "2d", 0.5, 0, 0.5], ["O", "2e", 0.0805, 0.25, 0.5389], ["O", "2e", 0.4798, 0.25, 0.4194], ["O", "2e", 0.5344, 0.25, 0.0114], ["O", "2e", 0.9621, 0.25, 0.9786], ["O", "4f", 0.0436, 0.5406, 0.7307], ["O", "4f", 0.2484, 0.5387, 0.4251], ["O", "4f", 0.2501, 0.0369, 0.033], ["O", "4f", 0.4524, 0.0438, 0.729]], "relaxed_in": "r²SCAN", "starting_structure": "a guess, made by putting other elements into another crystal's structure, and relaxing or resizing it with learned potentials"}, "values": {"gap_slope_with_pressure_meV_per_GPa": 3.2, "gap_slope_with_log_volume_eV": -0.51, "least_direct_gap_slope_with_log_volume_eV": null, "log_moment_slope_with_log_volume": 0.35, "hydrostatic_bulk_modulus_GPa": 157}, "ground_state": {"method": "r²SCAN", "program": "dft", "energy_above_hull_meV_per_atom": 0, "band_gap_eV": 0.94, "band_gap_with_spin_orbit_eV": 0.95, "magnetic_order": "antiferromagnetic"}, "notes_on_the_results": {"notes": ["With 2% less and more volume (steps of 0.02 in ln V), and the shape and atoms relaxed, in the same magnetic order, the pressure changes by +3.28 and −3.00 GPa, which is a bulk modulus of 157 GPa. Each 1% of volume changes a by 0.29%, b by 0.27% and c by 0.45%, and the angles too.", "The r²SCAN gap changes by +8 meV when squeezed and by −13 meV when stretched, so dE/d ln V is −0.51 eV and dE/dP is 3.2 meV per GPa. The two sides differ, so that slope is rough.", "The least direct gap changes by −12 meV when squeezed and by +2 meV when stretched. Those make no single slope. The squeezed side alone gives a dE/d ln V of 0.61 eV and the stretched side 0.08, and neither counts as a result.", "The integral of the spin density's size, which is 0.07 μB per atom, changes by −0.73% when squeezed and by +0.67% when stretched, so d ln m/d ln V is 0.35.", "A slope of under 1 eV in the volume is within the method's error, so even its sign is unsure.", "The remaining notes are on the crystal's structure and ground state.", "Without a U, the gap in r²SCAN of a compound with moments on an open d shell can be several times too narrow."]}, "run_times": {"this_property": ["r²SCAN relaxation in a fixed cell, 7 runs (80 atoms, 50 k-points, spin-polarised): from 2.8 min (3 steps) to 5.2 min (4 steps) on 16 vCPUs, summing to 27 min.", "r²SCAN single point with band energies, 3 runs (80 atoms, 50 k-points, bands at 33 k-points, spin-polarised): 2.0 to 3.7 min each on 16 vCPUs, summing to 7.8 min.", "Together these used 9.4 vCPU-hours."]}}